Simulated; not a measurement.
{"formula": "PdAg2Zn5", "space_group": "I4/mmm", "property": "relaxed structure and formation energy", "method": {"name": "r²SCAN", "program": "dft", "known_error": "On alloys and other crystals with few anions or none in our tests, it missed measured formation enthalpies by 0.05 eV per atom and volumes by 1.5% on average. Its competing phases and elements may have used any of our builds. Put on one zero, their energies agreed within 0.13 meV per atom in nine of ten, but about one magnetic run in fifty ended in another state."}, "notes": ["A learned potential took the relaxation's first steps, and DFT finished it. No distortion of lower symmetry was looked for, except any that an order of spins or orbitals brings, so the crystal may be unstable against one.", "The hull is built from a list of measured and predicted phases of these elements, in the same method. Most of those were relaxed by a learned potential and then loosely by DFT, which in a few left the potential's cell as it was.", "In our tests the cohesive energies of 22 transition metals missed by 0.4 eV per atom on average, and a compound carries its elements' errors in proportion.", "The states at the Fermi level are averaged over about 0.1 eV.", "A label such as Zn1 counts that element's sites, in the structure's order.", "The formation energy is relative to fcc Pd (ferromagnetic in r²SCAN, unlike the real metal; the moments lower that metal by about 10 meV per Pd atom), fcc Ag and hcp Zn.", "Our list of phases has no other structure of this formula, so none was compared."], "structure": {"cell": {"a": 4.027, "c": 14.527}, "sites": [["Pd", "2a", 0, 0, 0], ["Ag", "4e", 0, 0, 0.2465], ["Zn", "2b", 0, 0, 0.5], ["Zn", "8g", 0, 0.5, 0.119]], "relaxed_in": "r²SCAN", "before_relaxation": {"source": "a calculated one from the Alexandria database", "space_group": "I4/mmm", "cell": {"a": 3.989, "c": 15.424}, "sites": [["Pd", "2a", 0, 0, 0], ["Ag", "4e", 0, 0, 0.248], ["Zn", "2b", 0, 0, 0.5], ["Zn", "8g", 0, 0.5, 0.1196]]}}, "values": {"formation_energy_eV_per_atom": -0.185, "energy_above_hull_meV_per_atom": 28, "cohesive_energy_eV_per_atom": 2.33, "band_gap_eV": 0.0, "states_at_fermi_level_per_eV_per_atom": 0.26, "unenhanced_sommerfeld_coefficient_mJ_per_K2_per_mol_of_atoms": 0.62, "density_g_per_cm3": 9.15, "volume_Å3_per_atom": 14.72, "magnetic_order": "none", "dimensions_of_bonding": 3, "is_polar": false, "nearest_neighbours_Å": {"Pd–Zn": 2.65, "Zn–Zn": 2.65, "Ag–Zn": 2.74}, "neighbours": {"Pd": "12 Zn (8 at 2.65 and 4 at 2.85 Å) [cuboctahedron]", "Ag": "8 Zn (4 at 2.74 and 4 at 2.81 Å) and 4 Ag at 2.85 Å [cuboctahedron]", "Zn1": "8 Zn at 2.65 Å and 4 Pd at 2.85 Å [cuboctahedron]", "Zn2": "2 Pd at 2.65 Å, 6 Zn (2 at 2.65 and 4 at 2.85 Å) and 4 Ag (2 at 2.74 and 2 at 2.81 Å) [cuboctahedron]"}, "shortest_distances_of_other_pairs_Å": {"Pd–Ag": 3.58}, "lowest_mixture_of_other_formulas": [{"formula": "PdZn3", "space_group": "I4/mmm", "share_of_atoms": 0.5, "formation_energy_eV_per_atom": -0.376, "structure_is_from": "the Materials Project"}, {"formula": "Ag6Zn7", "space_group": "R-3m", "share_of_atoms": 0.406, "formation_energy_eV_per_atom": -0.052, "structure_is_from": "Alexandria"}, {"formula": "Ag2Zn", "space_group": "P-62m", "share_of_atoms": 0.094, "formation_energy_eV_per_atom": -0.038, "structure_is_from": "Alexandria"}], "energy_above_that_mixture_meV_per_atom": 28}, "notes_on_the_results": {"notes": ["No lower state came from starting with parallel or opposed spins."]}, "run_times": {"relaxation_and_ground_state": ["The learned potential PET-MAD, first guess at the structure, which DFT may not use (8 atoms): 13 s on 4 vCPUs (AMD EPYC).", "r²SCAN single point, 7 runs: from 8 s (8 atoms, 288 k-points, light settings) to 26 s (16 atoms, 144 k-points, spin-polarised, light settings) on 4 vCPUs (AMD EPYC), summing to 92 s.", "r²SCAN single point, 2 runs (16 atoms, 144 k-points, spin-polarised, light settings): 13 to 16 s each on 16 vCPUs (AMD EPYC).", "r²SCAN relaxation (8 atoms, 400 k-points, 6 steps): 21 s on 4 vCPUs (AMD EPYC).", "r²SCAN relaxation (8 atoms, 800 k-points, 5 steps): 8 s on 16 vCPUs (AMD EPYC).", "r²SCAN single point with band energies (8 atoms, 400 k-points, bands at 172 k-points): 22 s on 4 vCPUs (AMD EPYC).", "Together these used 20 vCPU-minutes."]}}